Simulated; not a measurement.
{"formula": "Rb2Li2RhO4", "space_group": "C2/m", "property": "Bader charges", "method": {"name": "r²SCAN, with Bader's analysis of the density", "program": "our DFT code", "known_error": "In our tests on over 100 crystals, our DFT code's and VASP's mean charges of an element differed by 0.01 e in the median, and by about 0.3 e at most, in perchlorates, where our DFT code's match a calculation with all the electrons."}, "notes": ["Sites are numbered by element in the order of the structure's list, and are given only where an element's atoms differ by 0.05 e or more.", "A Bader charge is not an oxidation state: in a salt it's usually smaller, and in an alloy it also counts how the atoms share the space.", "Our own script averages the atoms' charges, and gives any maximum of the density on a bond between two like atoms of a non-metal or metalloid to those atoms.", "The remaining notes are on the crystal's structure and ground state.", "r²SCAN can choose the wrong magnetic order, or give one to a crystal that really has none."], "caution": "The crystal's structure or ground state is in some doubt; see the notes after the results.", "values": {"mean_charges_e": {"Rb": 0.82, "Li": 0.87, "Rh": 1.48, "O": -1.22}, "charges_of_unlike_sites_e": {"O1": -1.33, "O2": -1.1}, "mean_basin_volumes_Å3": {"Rb": 21.1, "Li": 2.7, "Rh": 11.8, "O": 13.9}}, "structure": {"cell": {"a": 11.933, "b": 3.285, "c": 6.171, "beta": 107.82}, "sites": [["Rb", "4i", 0.1381, 0, 0.5571], ["Li", "4i", 0.3246, 0, 0.0048], ["Rh", "2a", 0, 0, 0], ["O", "4i", 0.1794, 0, 0.1304], ["O", "4i", 0.4851, 0, 0.1952]], "relaxed_in": "r²SCAN", "starting_structure": "a calculated one from the Alexandria database"}, "ground_state": {"method": "r²SCAN", "program": "our DFT code", "energy_above_hull_meV_per_atom": 5, "magnetic_order": "ferromagnetic", "kind_of_order_is_decided_in_this_method": false}, "notes_on_the_results": {"notes": ["The remaining notes are on the crystal's structure and ground state.", "The magnetic order is undecided, since an order that lay near or below parallel spins in rougher runs has no final run on this structure.", "A distortion to a lower symmetry strains the crystal by up to 0.8% and shifts atoms by up to 0.02 Å, which is averaged out in the structure that is given.", "Without a U, the gap in r²SCAN of a compound with moments on an open d shell can be several times too narrow.", "The ground state leaves out spin–orbit coupling, which is strong on Rh, and can change or remove the moments, and with them the order and any gap."]}, "run_times": {"this_property": ["Our DFT code, r²SCAN single point with Bader charges (36 atoms, 120 k-points, spin-polarised): 2.9 min on 16 vCPUs (Intel Xeon)."]}}